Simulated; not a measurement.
{"material": "amorphous Zn₃₈Ga₃₅In₂₇ oxide", "nominal_atomic_percent": {"Ga": 15.15, "In": 11.69, "O": 56.71, "Zn": 16.45}, "how_its_cells_were_made": "The learned potential PET-MAD-S 1.6 cooled 6 melts of about 97 atoms (starting temperature 3100 to 3700 K) at 67 to 80 K/ps, with its pressure corrected to DFT's, to 45% of their starting temperature, and then to 300 K in a few ps. VASP, in r²SCAN+rVV10 without spin, then relaxed each glass's atoms and volume at 0 K. Springs kept the hot anions from pairing. So fast a quench leaves more disorder than a real glass has, and the composition may really crystallise or unmix.", "cell": "Number 6 of 6. One cell's values scatter about the glass's.", "atoms_in_the_cell": {"Ga": 15, "In": 11, "O": 55, "Zn": 16}, "structure": {"method": "A learned potential's quench, last relaxed in r²SCAN+rVV10 by our DFT code.", "cubic_cell_side_angstrom": 10.786, "positions_angstrom": {"Ga": [[7.57, 4.42, 3.68], [9.03, 8.61, 8.25], [3.73, 6.56, 10.13], [9.78, 6.94, 3.51], [1.94, 7.63, 4.12], [6.08, 8.46, 8.22], [8.77, 5.65, 8.65], [10.61, 4.38, 0.17], [6.53, 0.56, 9.25], [0.13, 3.52, 7.74], [7.38, 8.2, 2.43], [2.79, 4.28, 7.77], [4.86, 3.7, 10.39], [3.89, 0.55, 10.48], [9.73, 7.49, 0.33]], "In": [[4.37, 4.05, 5.26], [6.34, 3.51, 7.81], [0.86, 1.62, 10.27], [7.48, 6.42, 5.76], [4.92, 5.69, 2.5], [4.03, 8.8, 2.1], [4.12, 2.08, 2.54], [0.23, 10.03, 2.68], [6.18, 9.46, 5.25], [3.45, 7.44, 7.26], [9.12, 0.87, 7.53]], "O": [[3.79, 5.51, 6.58], [2.97, 7.85, 0.4], [3.23, 6.9, 2.96], [9.73, 1.24, 9.54], [0.3, 6.13, 0.24], [7.69, 0.06, 5.68], [7.4, 1.76, 8.16], [4.7, 9.78, 3.91], [0.41, 8.49, 1.19], [3.91, 4.01, 3.27], [5.45, 2.44, 6.18], [7.54, 7.91, 7.19], [4.9, 7.29, 8.92], [10.24, 8.58, 4.11], [4.75, 10.43, 1.02], [4.1, 2.26, 0.45], [8.04, 2.93, 4.55], [2.4, 0.28, 6.26], [9.07, 3.79, 0.93], [7.3, 0.95, 0.08], [1.99, 8.0, 5.87], [7.64, 5.03, 7.35], [6.71, 4.68, 2.13], [5.97, 1.51, 3.12], [9.99, 9.79, 7.11], [1.15, 3.26, 0.76], [2.51, 5.82, 8.91], [9.85, 6.95, 7.92], [8.95, 5.58, 4.45], [2.82, 2.98, 6.29], [10.66, 0.78, 1.33], [4.36, 5.25, 0.44], [9.63, 8.98, 9.97], [0.74, 6.27, 3.54], [2.41, 1.3, 3.35], [2.12, 9.27, 3.23], [4.74, 0.65, 8.83], [1.59, 2.93, 8.69], [7.38, 8.04, 4.32], [5.76, 7.57, 1.9], [1.78, 8.44, 8.44], [2.17, 0.05, 10.24], [4.96, 8.91, 6.81], [8.81, 7.06, 1.95], [8.02, 9.83, 1.92], [0.52, 3.19, 4.1], [6.12, 5.24, 4.68], [10.56, 0.47, 4.38], [6.69, 3.79, 9.98], [0.87, 4.98, 6.84], [8.29, 6.49, 10.19], [9.88, 4.22, 9.12], [7.23, 9.69, 8.89], [10.29, 2.26, 6.58], [4.38, 3.6, 8.6]], "Zn": [[9.7, 2.17, 4.58], [3.02, 10.5, 4.51], [0.85, 2.3, 2.42], [1.61, 6.84, 1.53], [6.69, 1.62, 4.89], [9.08, 10.62, 0.27], [1.5, 1.84, 5.27], [7.62, 5.11, 0.55], [0.55, 4.88, 4.95], [9.33, 9.89, 5.13], [0.89, 6.63, 8.21], [3.8, 1.47, 7.2], [8.33, 2.55, 10.42], [6.53, 0.29, 1.78], [1.27, 9.6, 6.95], [1.51, 9.0, 10.31]]}}, "density": {"method": "The volume that VASP's r²SCAN+rVV10 gave after the learned potential's quench.", "known_error": "It was 4% from the measured density (root mean square) in 45 oxide glasses and dense films.", "g_per_cm3": 5.6}, "thermal_conductivity": {"method": "Calculated by the harmonic theory of Allen and Feldman, in r²SCAN+rVV10 without spin, by our plane-wave PAW DFT code. That relaxed the cell's atoms again at its volume, to 0.003 eV/Å, and found its force constants by perturbation theory, at 500 eV and Γ. They were interpolated to 4×4×4 wavevectors, with the long-ranged forces of the Born charges. A mode's diffusivity sums its couplings to the others by the heat flux, and we gave that sum's delta function a Gaussian's standard deviation of 0.97 meV, which is four spacings of the lower half of the modes. The modes have Bose–Einstein statistics, and the structure is frozen at every temperature. Anharmonicity, the long free paths of sound waves, any electrons' heat and a film's interfaces are left out.", "known_error": "It usually reads low, and it failed its check on films. For about 55 bulk oxide glasses at room temperature, it gave a median 0.8 of the measured value, and 0.65 to 1.1 for eight in ten. About a quarter of those were measured as diffusivities, which we multiplied by our own heat capacities. For 19 oxide and nitride films the median was 0.8 too, but that range was 0.5 to 1.6, and it predicted the changes between one laboratory's films no better than assuming none. In–Zn and In–Ga–Zn oxides read 0.45 to 0.75, and no oxide of Hf or Zr could be checked. Other temperatures are nearly unchecked, and the cold values can be much lower still, as Si₃N₄'s was at 100 K.", "at_300_k_w_per_m_k": 0.755, "along_x_y_and_z_at_300_k_w_per_m_k": [0.751, 0.785, 0.73], "by_temperature_w_per_m_k": {"100 K": 0.46, "150 K": 0.583, "200 K": 0.663, "250 K": 0.717, "300 K": 0.755, "400 K": 0.801, "500 K": 0.826, "600 K": 0.841}}, "dielectric_response": {"method": "Perturbation theory in r²SCAN+rVV10 by our DFT code, on a shifted 2×2×2 mesh, with the ions' part from the harmonic modes at Γ. One soft mode can dominate that part in a cell.", "known_error": "These weren't themselves checked against measurements. In 356 oxide cells both constants were a median 2% above those of a method in VASP, whose static constant erred by about 25% against measured oxides. That one was 1.6 to 1.8 times too high for five of nine films with much La or Zr, and only 0.4 to 0.6 of the four highest measured constants, those of Nb₂O₅, SrTa₂O₆, LaLuO₃ and a bismuth borate.", "electronic_dielectric_constant": 3.92, "static_dielectric_constant": 12.3, "mean_born_charges_e": {"Ga": 2.83, "In": 3.13, "O": -2.02, "Zn": 2.14}}, "run_times": ["r²SCAN+rVV10 relaxation, perturbation theory with a field and Allen–Feldman sums in our DFT code (97 atoms): 617 s on 16 vCPUs (AMD EPYC)."]}